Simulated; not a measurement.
{"formula": "Sc4RhPd3", "space_group": "P4/mmm", "property": "optical response and colour of a metal", "method": {"name": "r²SCAN", "program": "dft", "known_error": "In our tests on 21 metals, its reflectance near 633 nm missed the measured one by 4 percentage points in the median, but by 19 to 28 in copper, TiN and AuAl₂, and in an earlier test by 38 in VN."}, "notes": ["The spectrum is that of independent particles, without local fields or spin–orbit coupling. The free electrons' damping isn't calculated, but taken as 0.1 eV. The transitions between bands are smeared by 0.1 eV, and their lifetimes, which would smooth peaks and dips, are left out.", "A reflectance is a flat surface's at normal incidence, and the colour is that of its mirror reflection in daylight. They and ε are means over polarisations. The film is free-standing and has that mean ε, and the sunlight is AM1.5G. The sphere is far smaller than the wavelength, and a value for a range is a mean over photon energy. The dip is the lowest clear local minimum from 390 to 750 nm, and its place is only rough.", "The lowest plasmon is taken as the first energy at which ε₁ rises through zero with an ε₂ under 2, or under 5 if that zero is sharp. The strongest peak of energy loss can lie far higher. Over 8 eV ε₁ often grazes zero, so the plasmon can be many eV wide, and another zero could have counted. Its energy hasn't been tested against measurement."], "structure": {"cell": {"a": 3.255, "c": 13.243}, "sites": [["Sc", "2g", 0, 0, 0.1206], ["Sc", "2g", 0, 0, 0.3735], ["Rh", "1c", 0.5, 0.5, 0], ["Pd", "1d", 0.5, 0.5, 0.5], ["Pd", "2h", 0.5, 0.5, 0.2476]], "relaxed_in": "r²SCAN", "starting_structure": "a calculated one from the Alexandria database"}, "values": {"unscreened_plasma_energy_of_free_electrons_eV": 5.87, "polarisation_of_plasmon_and_onset": "none, as they are those of the mean ε", "lowest_plasmon_eV": 10.87, "interband_onset_eV": null, "reflectance_percent": {"450 nm": 23, "550 nm": 43, "633 nm": 54, "650 nm": 56}, "permittivity_at_633_nm": {"ε1": -4.3, "ε2": 7.4}, "dip_in_reflectance": {"wavelength_nm": 430, "reflectance_percent": 22}, "interband_ε2": {"0.5 eV": 39, "0.75 eV": 26, "1 eV": 18, "1.25 eV": 10, "1.5 eV": 7.5, "2 eV": 6.9, "3 eV": 4.6, "5 eV": 14}, "plasmonic_quality_−ε1/ε2_at_633_nm": 0.58, "colour_CIELAB": {"L*": 72, "a*": 2, "b*": 25, "C*": 25}, "sunlight_absorbed_by_an_opaque_piece_percent": 38, "daylight_through_a_10_nm_film_percent": 53, "width_of_hyperbolic_range_eV": 0.0, "absorption_of_a_small_sphere_in_water_um2_per_um3": {"400 to 700 nm": 29, "700 to 1350 nm": 6.9}, "mean_interband_ε2_from_800_to_2500_nm": 18}, "ground_state": {"method": "r²SCAN", "program": "dft", "energy_above_hull_meV_per_atom": 4, "magnetic_order": "none"}, "notes_on_the_results": {"notes": ["The mean ε₁ first rises through zero at 2.52 eV, but with an ε₂ of 5.1 that is too damped to count as a plasmon. The lowest zero that is sharp, or has little loss, is the plasmon at 10.87 eV.", "Up to 8 eV, the mean ε₂ of the transitions between bands has a local peak of 18 at 4.6 eV. It is already over 1 at 0.3 eV, the lowest energy that is looked at, so no onset is given. A clear window, in which it stays under 1 just above the plasmon, is looked for only where the plasmon lies under 5 eV.", "At 633 nm, depending on the polarisation, it reflects 52% across c and 56% along c, a contrast of 4 points.", "Between 0.5 and 5 eV, a small sphere of it in water absorbs with its most prominent peak at 2.44 eV, where its cross-section for each volume is 38 μm² per μm³ and ε is −1.4 + 4.9i for the polarisation that absorbs most. The sphere's plasmon needs ε₁ near −3.5 and a small ε₂.", "From 4.64 eV to 4.71 eV, ε₁ is negative for one polarisation and positive for another, and that is the widest of several such stretches. But to count as hyperbolic it has to be larger in size than ε₂ in both, and no such range is 0.05 eV wide. Within that stretch it comes nearest at 4.68 eV, where ε is 0.87 + 17i across c and −1.1 + 17i along c."]}, "run_times": {"this_property": ["r²SCAN single point with independent-particle optics (8 atoms, 484 k-points, 242-point k-mesh for the optics, 143 bands, k·p interpolation between the k-points): 1.7 min on 4 vCPUs (AMD EPYC)."]}}